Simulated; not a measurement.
{"formula": "YZrFe2Ge2C", "space_group": "Cm", "property": "altermagnetism and spin splitting", "method": {"name": "r²SCAN", "program": "dft", "known_error": "Its classing of a given order agreed with a second analysis for all 137 antiferromagnets in our tests, so it is as sure as the calculated order and structure."}, "notes": ["The remaining notes are on the crystal's structure and ground state.", "r²SCAN puts the magnetic metals Cr, Fe and Co too low in energy beside many of their compounds, so one that has been made can seem unstable, most of all where that element is among its competing phases.", "A non-collinear magnetic order, of which none was calculated, may be lower.", "r²SCAN can give a metal moments that are too large, or that the real one lacks, and can choose the wrong order."], "caution": "The crystal's structure or ground state is in some doubt; see the notes after the results.", "structure": {"cell": {"a": 10.491, "b": 3.712, "c": 6.834, "beta": 124.75}, "sites": [["Y", "2a", 0, 0, 0], ["Zr", "2a", 0.1247, 0, 0.5672], ["Fe", "2a", 0.3623, 0, 0.2076], ["Fe", "2a", 0.766, 0, 0.3656], ["Ge", "2a", 0.4155, 0, 0.6139], ["Ge", "2a", 0.7063, 0, 0.9483], ["C", "2a", 0.5691, 0, 0.3075]], "relaxed_in": "r²SCAN", "starting_structure": "a calculated one from the Open Quantum Materials Database"}, "values": {"is_altermagnet": false, "largest_spin_moment_within_a_sphere_μB": 2.29}, "ground_state": {"method": "r²SCAN", "program": "dft", "energy_above_hull_meV_per_atom": 84, "magnetic_order": "antiferromagnetic"}, "notes_on_the_results": {"notes": ["In the calculated order, spins are parallel out to 2.62 Å, and opposed in all of the Fe1–Fe2 pairs at 3.73 Å and in all at 5.26 Å. An element's sites are numbered as they come in the structure. The real crystal's pattern can be another.", "It isn't an altermagnet, since a translation takes one spin's atoms to the other's, which makes the two spins' bands the same at every k-point. None of the orders that were searched is one.", "The remaining notes are on the crystal's structure and ground state.", "Against the structure on which the magnetic orders were first compared, the lowest one's relaxation strains the crystal by up to 3.0% and shifts atoms by up to 0.09 Å."]}}